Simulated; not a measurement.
{"material": "amorphous Al₆₃Y₃₇ oxide", "family": "silicate glasses and oxynitrides", "design": {"base": "Al", "second": "Y", "second_percent": 37, "third": null, "third_percent": 0, "fourth": null, "fourth_percent": 0, "nitrogen": 0}, "nominal_atomic_percent": {"Al": 25.2, "O": 60.0, "Y": 14.8}, "method": "The learned potential PET-MAD-S 1.6 cooled 6 melts of about 100 atoms (starting temperature 3500 to 4100 K) at 77 to 91 K/ps, with its pressure corrected to DFT's, to 45% of their starting temperature, and then to 300 K in a few ps. r²SCAN+rVV10 then relaxed each glass's atoms and volume at 0 K. Springs kept the hot anions from pairing. So fast a quench leaves more disorder than a real glass has, and the composition may really crystallise or unmix. VASP then calculated the cells in r²SCAN+rVV10 at one k-point, without spin. A learned potential proposes how the ions follow a strain or a field, and directions in which it slides are pinned. That can leave one cell's modulus a fifth too high. The moduli are Voigt's averages, an upper bound. Neighbours are counted within 1.32 times the cation's usual distance to its three nearest anions, and their means are over the cations. The mean bond length averages each kind of bond's median. The formation energy is from the elements' crystals and molecules, with no correction. The electrons' responses are plain r²SCAN's. The spectrum is of independent electrons on a finer mesh, with the empty bands raised by HSE06's shift. Tauc's line is fitted where α is 30,000 to 200,000 per cm, and no gap is given where it ends well below the cells' lowest transitions. The index is at 633 nm, from ε∞ in a finite field, with that spectrum's dispersion.", "check_against_measurements": {"summary": "Against measurements on dense films and bulk glasses of oxides and oxynitrides, this method's mean error, and its root-mean-square error in a change, were: density 1% low and 5% (45 cases); Young's modulus 18% low and 21% (29 cases); index 1% high and 3% (34 cases); dielectric constant κ 3% low and 37% (76 cases); Tauc gap 13% low and 23% (31 cases, and 1 with no value). Over amorphous materials of all sorts, they were 1% high and 2% for 50 bond lengths, and 1% high and 13% for 53 coordination numbers. No formation energy or thermal conductivity was compared.", "properties": {"density": {"bar": "met", "least_change_taken_as_resolved": "12%"}, "Young's modulus": {"bar": "missed, with an error in a change of 21% (23% among films), against a bar of 11% and 64% for predicting no change", "least_change_taken_as_resolved": "26%"}, "refractive index": {"bar": "missed, with an error in a change of 4.1% among films, against a bar of 3.5% and 19% for predicting no change", "least_change_taken_as_resolved": "7%"}, "dielectric constant κ": {"bar": "missed, with an error in a change of 37% (45% among films), against a bar of 15% and 90% for predicting no change", "least_change_taken_as_resolved": "45%"}, "Tauc gap": {"bar": "missed, with an error in a change of 23%, against a bar of 9% and 39% for predicting no change", "least_change_taken_as_resolved": "26%"}, "mean bond length": {"bar": "missed, with an error in a change of 2.7% among films, against a bar of 2% and 22% for predicting no change", "least_change_taken_as_resolved": "4%"}, "mean coordination number": {"bar": "missed, with an error in a change of 13% (15% among films), against a bar of 10% and 69% for predicting no change", "least_change_taken_as_resolved": "17%"}}}, "density_g_per_cm3": {"mean": 4.012, "standard_error": 0.041, "cells": 6}, "youngs_modulus_gpa": {"mean": 129.119, "standard_error": 4.813, "cells": 6}, "refractive_index": {"mean": 1.799, "standard_error": 0.008, "cells": 4}, "static_dielectric_constant": {"mean": 13.477, "standard_error": 0.946, "cells": 4}, "tauc_gap_ev": {"mean": 5.697, "standard_error": 0.037, "cells": 4}, "mean_coordination": {"mean": 5.133, "standard_error": 0.058, "cells": 6}, "mean_bond_length_angstrom": {"mean": 2.02, "standard_error": 0.007, "cells": 6}, "formation_energy_ev_per_atom": {"mean": -3.475, "standard_error": 0.004, "cells": 6}, "neighbours": {"Al": {"O": {"number": 4.444, "median_distance_angstrom": 1.793}}, "O": {"Al": {"number": 1.864, "median_distance_angstrom": 1.793}, "Y": {"number": 1.558, "median_distance_angstrom": 2.293}}, "Y": {"O": {"number": 6.303, "median_distance_angstrom": 2.293}}}, "spectrum": {"note": "Near and below the gap it includes the defect states that so fast a quench leaves.", "photon_energy_ev": [4.7, 5.2, 5.7, 6.2, 6.7, 7.2, 7.7, 8.2, 8.7], "epsilon_2": [0.0, 0.002, 0.051, 0.173, 0.42, 0.89, 1.557, 2.278, 2.945]}, "notes_on_the_results": {"remarks": ["HSE06's highest filled and lowest empty levels at Γ, which may be a defect's, lie 5.52, 5.28, 5.00, 5.19 eV apart in the cells. It puts the six levels on each side of the gap 1.14 eV further apart, on average, than r²SCAN does.", "Tauc's line is fitted to the cells' mean r²SCAN spectrum of independent electrons, raised by that much, where α is 30,000 to 200,000 cm⁻¹. α first reaches 10,000 cm⁻¹ at 5.90 eV and 100,000 cm⁻¹ at 6.95 eV.", "The cells' own indices are 1.814, 1.811, 1.790, 1.782, and those cells' mean density is 4.011 g/cm³."]}, "run_times": ["melt and quench on the learned potential PET-MAD-S 1.6 (with VASP's single points, to correct its pressure), 5 runs (100 atoms): 5,876 to 6,685 s each on 4 vCPUs (AMD EPYC).", "r²SCAN+rVV10 relaxation in VASP, 6 runs (100 atoms): 300 to 1,142 s each on 16 vCPUs (AMD EPYC).", "r²SCAN response to a field in VASP, 4 runs (100 atoms): 1,409 to 1,456 s each on 16 vCPUs (AMD EPYC).", "r²SCAN+rVV10 force constants in VASP, 4 runs (100 atoms): 420 to 791 s each on 16 vCPUs (AMD EPYC, Intel Xeon).", "r²SCAN+rVV10 elastic constants in VASP, 6 runs (100 atoms): 864 to 1,068 s each on 16 vCPUs (AMD EPYC).", "HSE06 levels in VASP, 4 runs (100 atoms): 139 to 313 s each on 16 vCPUs (AMD EPYC).", "r²SCAN optical spectrum in VASP, 4 runs (100 atoms): 475 to 845 s each on 16 vCPUs (AMD EPYC).", "melt and quench on the learned potential PET-MAD-S 1.6 (100 atoms): 8,279 s on 4 vCPUs (AMD EPYC)."]}